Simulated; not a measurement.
{"title": "Ge₂H₆(g) → GeH₃* + GeH₃*, at the two atoms of one dimer (bare Si and bare Si) on otherwise H-covered Si₀.₅Ge₀.₅(001)-2×1, strained to the lattice of Si (−2.0%)", "sort": "dissociative adsorption", "process": "epitaxy on Si₀.₅Ge₀.₅ from the vapour, or its doping, pretreatment or contamination", "equation": "Ge₂H₆(g) → GeH₃* + GeH₃*", "surface": "H-covered Si₀.₅Ge₀.₅(001)-2×1, strained to the lattice of Si (−2.0%): rows of dimers, eight to a cell. Each dangling bond bears H, except at the reacting site. The site is the two atoms of one dimer (Si and Si), which are bare. What it costs to uncover a site isn't counted. In the equation, * marks a group on the surface.", "molecules": ["digermane"], "series": [{"series": "dissociative adsorption, as the crystal changes (reaction: Ge₂H₆(g) → GeH₃* + GeH₃*; face: (001)-2×1; cover of the other sites: H; strain: that of growth on Si; at the two atoms of one dimer (bare Si and bare Si))", "what_changes": "the crystal", "here": "Si₀.₅Ge₀.₅"}, {"series": "dissociative adsorption, as the reaction changes (crystal: Si₀.₅Ge₀.₅; face: (001)-2×1; cover of the other sites: H; strain: that of growth on Si; at the two atoms of one dimer (bare Si and bare Si))", "what_changes": "the reaction", "here": "Ge₂H₆(g) → GeH₃* + GeH₃*"}, {"series": "dissociative adsorption, as the site's atoms change (reaction: Ge₂H₆(g) → GeH₃* + GeH₃*; crystal: Si₀.₅Ge₀.₅; face: (001)-2×1; cover of the other sites: H; site: the two atoms of one dimer; strain: that of growth on Si)", "what_changes": "the site's atoms", "here": "at the two atoms of one dimer (bare Si and bare Si)"}, {"series": "dissociative adsorption, as the strain changes (reaction: Ge₂H₆(g) → GeH₃* + GeH₃*; crystal: Si₀.₅Ge₀.₅; face: (001)-2×1; cover of the other sites: H; at the two atoms of one dimer (bare Si and bare Si))", "what_changes": "the strain", "here": "that of growth on Si"}], "method": {"slab": "The slab has 7 atomic layers, and was built, before its strain, at the weighted mean of the r²SCAN+rVV10 lattice constants of Si and Ge. Its atoms are in one fixed random arrangement, apart from the site's, and other arrangements would give other values. Its lowest two layers are held, as is the underside's ending of H. The top's reconstruction and cover were chosen, and weren't tested against others. For this record DFT relaxed all but the 64 held atoms of the slab's 158 (Ge₅₅Si₅₇H₄₆), in a periodic cell of 15.37 by 15.37 Å at 90° (2.36 nm²) that is 27.5 Å high.", "dft": "Plane-wave PAW DFT in our DFT code, with a cutoff of 510 eV (around which the plane waves fade out), the single k-point (0.25, 0.25), Gaussian smearing of 0.02 eV and a dipole correction. Each gas is one molecule in a box, at the same cutoff. Structures were converged on r²SCAN+rVV10's own forces, to 0.03 eV/Å unless a doubt says otherwise, by our optimiser, in which a learned potential only chooses the next point. Each energy is then a single point with a search for lower electronic states, magnetic ones included. The values in HSE06-D3(BJ), rev-vdW-DF2, RPBE and ωB97M-V are such single points on r²SCAN+rVV10's structures, and not those methods' own minima or saddles. RPBE has no dispersion term, so can put a state that dispersion binds, as it does a large adsorbed molecule, far too high.", "search": "Paths were searched with the potential PET-MAD (PET-MAD-S 1.6, learned from r²SCAN without spin), with D3(BJ) added. From 2 choices of reacting atoms it relaxed 296 poses with the bonds half made, tried to climb from 19 of them to saddles, and drove the bonds from 30 other starts, and found 32 paths, repeats included. 4 of the lowest paths were then tried in DFT. A path, or another reaction altogether, may exist.", "zero_point_terms": "They are harmonic, from the vibrations of 14 atoms at and around the reacting bonds, with all the others held. Each is for r²SCAN+rVV10's own states, and needn't suit a method whose value is between others.", "warnings": "The optimiser's points go through the program's interface for dynamics, which can warn of a trajectory's energy whenever the search jumps to an unrelated structure. A real change of electronic state at a given structure shows against its single point, and is then listed as a doubt."}, "known_errors": ["This sort of step missed our check against measurements. Against 3 measured activation energies of hydrides' and HCl's sticking on Si(001) and Ge(001), with zero-point terms added and the lowest of our mechanisms for each, r²SCAN+rVV10 was off by 0.33 eV on average (98% of their mean size), and too low in each. On the same structures the error was 0.26 eV (77%) in HSE06-D3(BJ), 0.21 eV (62%) in rev-vdW-DF2, 0.19 eV (57%) in RPBE. An apparent activation energy of sticking is only a rough measure of the saddle's energy from the gas.", "In 94 random steps of this kind, a second search with two to four times the tries found a path more than 0.1 eV lower, or one with no barrier, in 6, where barriers averaged 1.0 eV. Six slower ones hadn't ended, and neither search can find a mechanism that wasn't among its routes.", "On our structures, mostly of non-metals, VASP's single points repeated 133 of r²SCAN+rVV10's barriers to 0.008 eV on average (1% of their mean size), and 159 reaction energies to 0.012 eV (1%). A finer k-mesh moved such values by under 0.01 eV on average (under 1%), and by 0.17 eV at most.", "Energies are electronic ones, extrapolated to no smearing, with no zero-point, thermal or entropy terms and no spin–orbit coupling. They hold for this slab and coverage, and the slab's size wasn't varied for this case."], "reacting_bonds": {"where_the_product's_search_began": "GeH₃ goes to a surface Si atom and GeH₃ to the other", "bonds_to_form": ["Ge159–Si12", "Ge160–Si11"], "bonds_to_break": ["Ge159–Ge160"]}, "outcome": "No path for this step was found, so the barrier is unknown. One search ended thus: “It reacted in another way first.” The product is the lowest that a separate search with the potential found, relaxed by DFT.", "values": [{"quantity": "barrier", "definition": "No path was found.", "eV": null}, {"quantity": "adsorption energy", "definition": "The energy of the adsorbed complex less that of the reactants apart. It's negative where the gas binds, before it reacts. Only places near the reacting sites were searched.", "eV": {"r²SCAN+rVV10": -0.51, "HSE06-D3(BJ)": -0.71, "rev-vdW-DF2": -0.48, "RPBE": 0.26, "ωB97M-V": -0.61}, "agreement": "The slab's 4 methods with dispersion agree on the sign, and span 0.23 eV, or 45% of r²SCAN+rVV10's value. RPBE, without dispersion, has the opposite sign to r²SCAN+rVV10.", "zero_point_term_to_add_eV": {"r²SCAN+rVV10": 0.01}}, {"quantity": "reaction energy", "definition": "The energy of the surface after the step less that of the reactants apart. It's negative where the step releases energy.", "eV": {"r²SCAN+rVV10": -2.63, "HSE06-D3(BJ)": -2.85, "rev-vdW-DF2": -2.37, "RPBE": -1.76, "ωB97M-V": -2.76}, "agreement": "The slab's 4 methods with dispersion agree on the sign, and span 0.48 eV, or 18% of r²SCAN+rVV10's value. RPBE, without dispersion, has the same sign as r²SCAN+rVV10.", "zero_point_term_to_add_eV": {"r²SCAN+rVV10": 0.03}}], "states": {"about": "All of these are r²SCAN+rVV10's, unless a key names another method. An atom's number is its place in the cell, and a bonded neighbour is any atom within about 1.3 times the sum of the covalent radii, which at a saddle can be a mere contact. Energies count from the surface before the step, with any arriving gas far away. Stiff vibrations are the harmonic ones above 1300 cm⁻¹, of the atoms around the reacting bonds alone. Bader's charges are left out where their basins were doubtful, and on a slab with covalent bonds between like atoms, where their signs can mislead. Löwdin's are on another scale, and are too positive by the electrons that their orbitals miss, as their mean shows. A slab's gap and edges are those of the whole thin slab at its k-points, surface states and underside included, so they aren't the material's own. Those points omit Γ, so they can overstate even the slab's gap, and serve only to compare states. Where a molecule has no bound empty level, its LUMO is a state of its box. The dipole is the whole cell's, and is positive where its positive end is on top.", "in_order": [{"state": "the surface before the step", "is": "a minimum", "bonded_neighbours_Å": {"Si11": "Si12 2.31, Si27 2.37, Ge23 2.42", "Si12": "Si11 2.31, Ge24 2.34, Ge28 2.35"}, "loewdin_charges_e": {"Si11": -0.12, "Si12": 0.27, "mean of all atoms": 0.03}, "gap_eV": {"r²SCAN+rVV10": 1.24, "HSE06-D3(BJ)": 1.64}, "band_edges_from_the_vacuum_eV": {"r²SCAN+rVV10": {"highest_filled": -5.06, "lowest_empty": -3.81}, "HSE06-D3(BJ)": {"highest_filled": -5.25, "lowest_empty": -3.61}}, "dipole_e_Å": 0.16}, {"state": "the arriving gas", "is": "a molecule of Ge₂H₆", "lengths_Å": {"Ge159–Ge160": 2.4}, "stiff_vibrations_per_cm": [2136, 2141, 2145, 2146, 2155, 2156], "bonded_neighbours_Å": {"Ge159": "H166 1.52, H165 1.52, H164 1.52, Ge160 2.40", "Ge160": "H162 1.52, H163 1.52, H161 1.52, Ge159 2.40"}, "loewdin_charges_e": {"Ge159": 0.28, "Ge160": 0.28, "mean of all atoms": 0.04}, "homo_lumo_gap_eV": {"r²SCAN+rVV10": 6.99, "HSE06-D3(BJ)": 7.16}}, {"state": "the adsorbed complex", "is": "a minimum off the path, the lowest that was found with the gas whole, which may lie at another site", "energy_eV": -0.51, "lengths_Å": {"Ge159–Ge160": 2.4, "H163–Si12": 1.81, "Ge160–Si12": 3.28}, "stiff_vibrations_per_cm": [1762, 2136, 2146, 2160, 2166, 2174], "bonded_neighbours_Å": {"Si12": "H163 1.81, Si11 2.37, Ge24 2.37, Ge28 2.37", "Ge159": "H165 1.52, H166 1.52, H164 1.52, Ge160 2.40", "Ge160": "H162 1.52, H161 1.52, H163 1.60, Ge159 2.40", "H163": "Ge160 1.60, Si12 1.81"}, "loewdin_charges_e": {"Si12": 0.28, "Ge159": 0.29, "Ge160": 0.38, "H163": -0.07, "mean of all atoms": 0.03}, "gap_eV": {"r²SCAN+rVV10": 1.41, "HSE06-D3(BJ)": 1.83}, "dipole_e_Å": 0.53, "other_bonds_since_the_reactants": "Si12–H163 formed"}, {"state": "the surface after the step", "is": "a minimum", "energy_eV": -2.63, "lengths_Å": {"Ge159–Si12": 2.37, "Ge160–Si11": 2.37, "Ge159–Ge160": 4.16}, "stiff_vibrations_per_cm": [2114, 2115, 2127, 2129, 2133, 2136], "bonded_neighbours_Å": {"Si11": "Si27 2.34, Si12 2.40, Ge160 2.37, Ge23 2.39", "Si12": "Ge159 2.37, Ge24 2.38, Ge28 2.38, Si11 2.40", "Ge159": "H165 1.53, H164 1.53, H166 1.53, Si12 2.37", "Ge160": "H161 1.53, H162 1.53, H163 1.53, Si11 2.37"}, "loewdin_charges_e": {"Si11": 0.06, "Si12": 0.1, "Ge159": 0.24, "Ge160": 0.24, "mean of all atoms": 0.03}, "gap_eV": {"r²SCAN+rVV10": 1.86, "HSE06-D3(BJ)": 2.29}, "band_edges_from_the_vacuum_eV": {"r²SCAN+rVV10": {"highest_filled": -5.07, "lowest_empty": -3.21}, "HSE06-D3(BJ)": {"highest_filled": -5.29, "lowest_empty": -3.0}}, "dipole_e_Å": 0.22}]}, "structures": {"about": "Positions in Å of the reacting groups and the atoms that hold them, with the vacuum along +z. The slab is periodic in its plane, so two bonded atoms may be printed a cell apart. The minima and saddles are r²SCAN+rVV10's.", "the surface before the step": "Si11 8.27 7.78 15.58; Si12 10.46 7.70 14.87; Ge23 7.81 5.86 14.18; Ge24 11.49 5.73 14.14; Si27 7.86 9.57 14.07; Ge28 11.46 9.63 13.97", "the surface after the step": "Si11 8.44 7.76 15.31; Si12 10.84 7.71 15.32; Ge23 7.80 5.80 14.13; Ge24 11.46 5.77 14.10; Si27 7.85 9.63 14.02; Ge28 11.46 9.59 13.99; Ge159 11.69 7.73 17.53; Ge160 7.53 7.89 17.50; H161 7.57 6.53 18.19; H162 8.31 8.88 18.36; H163 6.08 8.36 17.43; H164 13.17 7.36 17.53; H165 11.53 9.09 18.19; H166 10.94 6.70 18.37"}, "run_times": ["relaxations with the learned potential PET-MAD and D3(BJ) (158 atoms): 21 s on 8 vCPUs (AMD EPYC).", "r²SCAN+rVV10 relaxation in our DFT code, with the learned potential PET-MAD choosing the steps, 10 runs (158 to 166 atoms): 66 to 360 s each on 16 vCPUs (AMD EPYC, Intel Xeon).", "r²SCAN+rVV10 single point in our DFT code, with a search for lower electronic states, 10 runs (158 to 166 atoms): 132 to 243 s each on 16 vCPUs (AMD EPYC).", "search for the step's paths with the learned potential PET-MAD and D3(BJ), 2 runs (166 atoms): 2,217 to 4,284 s each on 16 vCPUs (AMD EPYC, Intel Xeon).", "r²SCAN+rVV10 relaxation of a molecule in our DFT code, with the learned potential PET-MAD choosing the steps (8 atoms): 21 s on 8 vCPUs (AMD EPYC).", "r²SCAN+rVV10 single point of a molecule in our DFT code, with a search for lower electronic states (8 atoms): 20 s on 8 vCPUs (AMD EPYC).", "r²SCAN+rVV10 search for saddles and their ends in our DFT code, with the learned potential PET-MAD choosing the steps, 2 runs (166 atoms): 5,023 to 14,893 s each on 16 vCPUs (AMD EPYC).", "search for the lowest product with the learned potential PET-MAD and D3(BJ) (166 atoms): 386 s on 16 vCPUs (AMD EPYC).", "rev-vdW-DF2 single point of a molecule in our DFT code, with a search for lower electronic states (8 atoms): 14 s on 8 vCPUs (AMD EPYC).", "RPBE single point of a molecule in our DFT code, with a search for lower electronic states (8 atoms): 6 s on 8 vCPUs (AMD EPYC).", "HSE06-D3(BJ) single point of a molecule in our DFT code, with a search for lower electronic states (8 atoms): 18 s on 8 vCPUs (AMD EPYC).", "ωB97M-V single point of a molecule in our DFT code, with a search for lower electronic states (8 atoms): 39 s on 8 vCPUs (AMD EPYC).", "rev-vdW-DF2 single point in our DFT code, with a search for lower electronic states, 4 runs (158 to 166 atoms): 123 to 229 s each on 16 vCPUs (AMD EPYC, Intel Xeon).", "RPBE single point in our DFT code, with a search for lower electronic states, 4 runs (158 to 166 atoms): 80 to 135 s each on 16 vCPUs (AMD EPYC).", "HSE06-D3(BJ) single point in our DFT code, with a search for lower electronic states, 4 runs (158 to 166 atoms): 28 to 34 s each on one H200.", "ωB97M-V single point in our DFT code, with a search for lower electronic states, 3 runs (158 to 166 atoms): 91 to 97 s each on one H200.", "r²SCAN+rVV10 force constants by finite differences in our DFT code, 4 runs (158 to 166 atoms): 615 to 2,424 s each on 16 vCPUs (AMD EPYC).", "r²SCAN+rVV10 force constants by finite differences in our DFT code (8 atoms): 106 s on 8 vCPUs (AMD EPYC).", "ωB97M-V single point in our DFT code, with a search for lower electronic states (166 atoms): 106 s on one H100."]}